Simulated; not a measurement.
{"material": "amorphous Si₃₇Te₄₀Se₂₃", "nominal_atomic_percent": {"Se": 23.0, "Si": 37.0, "Te": 40.0}, "how_its_cells_were_made": "A learned potential (a NEP) cooled 6 melts of about 100 atoms (starting temperature 1200 K) at 0.7 K/ps, under 0.3 GPa, and another, PET-MAD, annealed them. VASP, in r²SCAN+rVV10 without spin, then relaxed each glass's atoms and volume at 0 K. The melts were cooled under a load, which was chosen to bring six trial glasses near their measured densities. So fast a quench leaves more disorder than a real glass has, and the composition may really crystallise or unmix.", "cell": "Number 6 of 6. One cell's values scatter about the glass's.", "atoms_in_the_cell": {"Se": 23, "Si": 37, "Te": 40}, "structure": {"method": "A learned potential's quench, last relaxed in r²SCAN+rVV10 by our DFT code.", "cubic_cell_side_angstrom": 14.9, "positions_angstrom": {"Se": [[8.9, 12.25, 11.76], [0.06, 12.13, 6.92], [6.78, 1.77, 8.43], [7.9, 5.64, 5.71], [6.02, 13.69, 10.5], [8.98, 10.42, 14.81], [11.12, 14.0, 3.89], [5.64, 3.72, 13.74], [10.05, 1.6, 7.08], [14.41, 10.28, 3.07], [14.88, 13.87, 3.7], [6.53, 3.91, 2.19], [12.57, 9.53, 0.22], [7.86, 11.7, 8.06], [6.86, 4.76, 10.59], [4.84, 10.78, 0.41], [3.77, 0.82, 12.97], [9.89, 6.8, 14.4], [7.99, 1.01, 4.41], [2.29, 6.26, 12.7], [10.04, 4.61, 3.14], [7.6, 0.61, 13.35], [9.75, 0.41, 10.29]], "Si": [[0.61, 0.32, 10.04], [6.01, 9.72, 10.66], [3.56, 2.75, 9.73], [9.99, 11.54, 1.65], [0.06, 3.2, 5.92], [11.8, 13.09, 1.85], [13.67, 13.03, 8.6], [11.92, 14.88, 0.34], [3.48, 3.06, 13.82], [0.14, 7.1, 12.73], [2.5, 2.62, 11.82], [3.02, 9.65, 5.71], [10.16, 5.19, 5.34], [11.58, 7.22, 11.09], [2.65, 1.48, 2.21], [5.86, 2.71, 10.27], [6.2, 1.96, 3.37], [11.38, 5.8, 12.96], [4.58, 9.38, 13.5], [7.22, 11.73, 10.27], [0.69, 0.08, 1.8], [9.1, 4.23, 10.27], [5.89, 1.8, 12.47], [2.7, 2.45, 4.36], [11.2, 3.51, 6.6], [7.88, 5.29, 3.43], [5.85, 8.68, 3.64], [6.18, 10.34, 7.28], [4.18, 9.5, 2.21], [14.43, 10.01, 7.6], [8.02, 14.32, 11.42], [2.77, 8.03, 14.12], [14.05, 12.35, 2.18], [12.49, 9.18, 2.48], [10.59, 8.97, 14.15], [9.29, 14.88, 2.82], [8.95, 2.14, 9.01]], "Te": [[4.33, 7.49, 5.27], [12.76, 2.74, 4.79], [13.66, 5.46, 14.05], [3.74, 10.53, 11.43], [3.2, 4.55, 8.11], [3.84, 11.29, 7.51], [2.97, 7.36, 1.62], [0.02, 12.81, 10.82], [13.55, 0.63, 8.46], [7.91, 12.94, 1.97], [0.17, 1.82, 12.04], [0.15, 9.83, 10.09], [0.77, 12.94, 0.28], [14.08, 7.04, 10.29], [10.39, 9.92, 3.58], [2.99, 0.33, 9.2], [10.45, 3.54, 12.35], [11.94, 14.05, 12.98], [12.23, 6.79, 5.58], [6.7, 8.31, 12.64], [2.97, 11.15, 3.68], [11.21, 9.59, 11.77], [13.05, 6.77, 2.97], [2.16, 3.64, 0.91], [9.62, 6.66, 9.61], [1.35, 1.06, 5.93], [1.39, 4.61, 4.29], [9.99, 1.55, 1.01], [4.89, 0.4, 1.8], [0.89, 8.36, 6.25], [0.7, 9.4, 13.65], [0.23, 4.26, 8.23], [11.41, 12.05, 8.7], [6.12, 8.21, 8.64], [11.94, 9.69, 7.26], [4.96, 2.67, 5.43], [7.36, 7.39, 2.11], [7.16, 10.37, 4.97], [12.24, 4.18, 8.73], [13.78, 1.66, 1.06]]}}, "density": {"method": "The volume that VASP's r²SCAN+rVV10 gave after the learned potential's quench.", "known_error": "It was about 4% under the measured density in 32 chalcogenide glasses and films.", "g_per_cm3": 4.0}, "thermal_conductivity": {"method": "Calculated by the harmonic theory of Allen and Feldman, in r²SCAN+rVV10 without spin, by our plane-wave PAW DFT code. That relaxed the cell's atoms again at its volume, to 0.003 eV/Å, and found its force constants by perturbation theory, at 300 eV and Γ. They were interpolated to 4×4×4 wavevectors. The long-ranged forces of the Born charges are left out in this cell, where the filled and empty levels at that k-point, which may be a defect's, lie within 0.5 eV, and the levels there are smeared by 0.05 eV. A mode's diffusivity sums its couplings to the others by the heat flux, and we gave that sum's delta function a Gaussian's standard deviation of 0.42 meV, which is four spacings of the lower half of the modes. The modes have Bose–Einstein statistics, and the structure is frozen at every temperature. Anharmonicity, the long free paths of sound waves, any electrons' heat and a film's interfaces are left out.", "known_error": "It usually reads low, and it failed its check on changes. For about 35 chalcogenide glasses and films at room temperature, it gave a median of about 0.75 of the measured value, and 0.6 to 1.15 for eight in ten. Most bulk selenides read about 0.7, as did Ge₂Sb₂Te₅, the best-measured film, while one laboratory's films and two Te-rich glasses mostly read high. It followed the changes among bulk Ge–Ga–Se glasses, but among like tellurides it did worse than assuming none. Other temperatures are unchecked, and many such glasses soften or crystallise below 600 K.", "cautions": ["Some of these results are doubtful; see the notes after them."], "at_300_k_w_per_m_k": 0.154, "along_x_y_and_z_at_300_k_w_per_m_k": [0.166, 0.148, 0.147], "by_temperature_w_per_m_k": {"100 K": 0.134, "150 K": 0.144, "200 K": 0.149, "250 K": 0.152, "300 K": 0.154, "400 K": 0.156, "500 K": 0.157, "600 K": 0.157}, "notes_on_the_results": {"cautions": ["In this cell, some interpolated modes away from Γ are imaginary, and are left out.", "In this cell, halving or doubling the Gaussian changes the value at 300 K by 15%.", "In this cell, halving or doubling the Gaussian changes the value at 100 K by 18%."]}}, "run_times": ["r²SCAN+rVV10 relaxation, perturbation theory and Allen–Feldman sums in our DFT code (100 atoms): 867 s on 16 vCPUs (AMD EPYC)."]}